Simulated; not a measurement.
{"formula": "Rb2NiCo2S4", "space_group": "Fmmm", "property": "Bader charges", "method": {"name": "r²SCAN, with Bader's analysis of the density", "program": "our DFT code", "known_error": "In our tests on over 100 crystals, our DFT code's and VASP's mean charges of an element differed by 0.01 e in the median, and by about 0.3 e at most, in perchlorates, where our DFT code's match a calculation with all the electrons."}, "notes": ["A Bader charge is not an oxidation state: in a salt it's usually smaller, and in an alloy it also counts how the atoms share the space.", "Our own script averages the atoms' charges, and gives any maximum of the density on a bond between two like atoms of a non-metal or metalloid to those atoms.", "The remaining notes are on the crystal's structure and ground state.", "r²SCAN's large moments can open a gap in a chalcogenide or pnictide of Fe, Co or Ni that is really a metal, as FeSe is, though a real gap may also be over twice as wide.", "r²SCAN can choose the wrong magnetic order, or give one to a crystal that really has none."], "values": {"mean_charges_e": {"Rb": 0.82, "Ni": 0.44, "Co": 0.59, "S": -0.81}, "mean_basin_volumes_Å3": {"Rb": 26.9, "Ni": 13.6, "Co": 13.7, "S": 26.3}}, "structure": {"cell": {"a": 5.77, "b": 9.896, "c": 14.026}, "sites": [["Rb", "8i", 0, 0, 0.3377], ["Ni", "4a", 0, 0, 0], ["Co", "8e", 0.25, 0.25, 0], ["S", "16m", 0, 0.1667, 0.1038]], "relaxed_in": "r²SCAN", "starting_structure": "a calculated one from the Open Quantum Materials Database"}, "ground_state": {"method": "r²SCAN", "program": "our DFT code", "energy_above_hull_meV_per_atom": 38, "magnetic_order": "antiferromagnetic"}, "run_times": {"this_property": ["Our DFT code, r²SCAN single point with Bader charges (18 atoms, 96 k-points, spin-polarised): 26 s on 16 vCPUs (AMD EPYC)."]}}